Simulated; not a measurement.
{"formula": "Ca2GeO4", "space_group": "Pnma", "property": "point defect", "of": {"defect": "N on O's site", "site": ["O", "4c", 0.4072, 0.25, 0.2634]}, "method": {"name": "r²SCAN supercell at one k-point, searched from several starting structures in PBEsol, relaxed in VASP, given its energies by single points in our DFT code, corrected for its size, and set against HSE06's band edges, with VASP's changes of energy in a larger supercell of 280 atoms", "program": "VASP 6.6.1 for the supercells' structures, with our DFT code for their energies, our DFT code for the band edges and the permittivity, and pydefect 0.10.1 for the correction", "known_error": "Twenty-four acceptors' levels were 0.26 eV from measured ones on average, and mostly too deep; formation energies were 0.5 eV off for Schottky and Frenkel pairs, nearly all in halides, and a like calculation of neutral oxygen vacancies was 0.8 eV off; those tests had no larger supercell, with which 21 acceptors' error fell from 0.22 to 0.16 eV. All those tests but the oxygen vacancies' had VASP's energies for the supercells, and not our DFT code's. The cells weren't relaxed again in our DFT code, which would usually change the energies only slightly. A capture's relaxation and emission peak are more sensitive to that."}, "notes": ["The remaining notes are on the crystal's structure and ground state.", "The gap in r²SCAN is typically 20 to 30% too narrow, by our tests."], "caution": "The crystal's structure or ground state is in some doubt; see the notes after the results.", "structure": {"cell": {"a": 11.388, "b": 6.778, "c": 5.238}, "sites": [["Ca", "4a", 0, 0, 0], ["Ca", "4c", 0.2204, 0.25, 0.4922], ["Ge", "4c", 0.4039, 0.25, 0.9303], ["O", "4c", 0.0461, 0.25, 0.7124], ["O", "4c", 0.4072, 0.25, 0.2634], ["O", "8d", 0.1637, 0.5438, 0.2837]], "relaxed_in": "r²SCAN", "starting_structure": "a measured one from the Crystallography Open Database"}, "values": {"host_band_gap_eV": 5.46, "stable_charges": [3, 2, 0, -1], "transition_levels": [{"charges": "+3/+2", "above_valence_band_eV": 0.84, "below_conduction_band_eV": 4.62}, {"charges": "+2/0", "above_valence_band_eV": 1.38, "below_conduction_band_eV": 4.08}, {"charges": "0/-1", "above_valence_band_eV": 2.8, "below_conduction_band_eV": 2.66}], "formation_energy_with_fermi_level_at_valence_band_top_eV": {"+3": -0.71, "+2": 0.13, "+1": 1.79, "0": 2.89, "-1": 5.69}, "formation_energy_with_fermi_level_in_mid_gap_eV": 2.89, "growth_for_these_energies": {"favours_the_defect": "most", "chemical_potentials_from_elements_at_0_K_eV": {"N": -1.03, "O": -3.37}, "in_equilibrium_with": ["elemental Ge", "N₂ gas at 1000 K and 1 bar", "solid CaO from the Materials Project"]}, "unpaired_electrons": {"+3": 2, "+2": 1, "0": 1, "-1": 0}, "capture_of_a_carrier": {"charge_before": -1, "captures": "hole", "zero_phonon_line_eV": 2.8, "relaxation_energy_eV": 1.03, "mean_phonon_energy_meV": 58, "huang_rhys_factor": null, "classical_barrier_to_nonradiative_capture_eV": null, "emission_peak_if_radiative_eV": 1.78, "emission_width_at_300_K_eV": 0.64}}, "ground_state": {"method": "r²SCAN", "program": "our DFT code", "energy_above_hull_meV_per_atom": 0, "magnetic_order": "none"}, "notes_on_the_results": {"notes": ["Charges from +3 to −1 were calculated, in a supercell of 112 atoms whose images lie 12.5 Å apart. There, at one mean-value k-point, away from Γ, VASP relaxed 109 defect structures with PBEsol, and then, with r²SCAN, the best at each charge that the defect held. A relaxation stops, often at its first step in the second functional, once it is predicted to gain under 4 meV more in the first or 8 meV in the second, and that gain is counted. One that runs out of steps may have up to 50 meV left. The size correction (after Kumagai and Oba) uses a static permittivity of 7.6 to 8.1 by axis. Each of three sites of O had its own search through the charges. The numbers here are for the site O2, on which the defect costs least in r²SCAN, to within 0.05 eV, at a charge of 0.", "Aligned by the mean electrostatic potential, HSE06's valence-band top lies 0.79 eV below r²SCAN's, and its conduction-band bottom 0.34 eV above r²SCAN's, whose gap is 4.33 eV with the supercell's settings. Unless it is said below, a deep level stays put while those edges move, so its depth changes by that edge's shift.", "The formation energies and levels are from single points in our DFT code with r²SCAN, at the same k-point, on the structures that VASP relaxed: the perfect cell's and the defect's at charges of +3, +2, +1, 0 and −1. The elements' energies are our DFT code's too, as the chemical potentials are. The structures, the spins, the orbitals that decide which states count, the changes in the larger supercell and the relaxation that follows a capture are VASP's. So are r²SCAN's own gap and band edges above, and the energy by which the perfect crystal traps a carrier, which therefore compares only roughly with the energies here. Any other structure's energy is VASP's, plus the two codes' difference at the nearest of those charges.", "With r²SCAN, VASP also relaxed the states that are stable or nearly so in a larger supercell, of 280 atoms whose images lie 16.9 Å apart, and corrected them likewise. That changed their energies by +0.05 eV at +3, +0.09 eV at +2, 0.00 eV at +1, 0.00 eV at 0 and −0.01 eV at −1. The results include those changes, while the structures, the relaxation that follows a capture and any other state's energy are the first cell's. Counting from the valence-band top, the first cell alone gave (+3/+2) at 0.80 eV; (+2/0) at 1.43 eV; (0/−1) at 2.81 eV.", "The level (+2/0) takes more than one electron at once (negative U), and there the charge +1 lies 0.28 eV higher.", "At a charge of −1, it has 1 Ge at 1.75 Å and 3 Ca at 2.28 to 2.35 Å, where O had 1 Ge at 1.74 Å and 3 Ca at 2.35 to 2.44 Å. At a charge of 0, with one unpaired electron and 81% of the atoms' spin on one N, it has 1 Ge at 1.81 Å and 3 Ca at 2.42 Å, where O had 1 Ge at 1.74 Å and 3 Ca at 2.35 to 2.44 Å. At a charge of +2, with one unpaired electron and 93% of the atoms' spin on one N and one O, it has 1 O at 1.35 Å, 1 Ge at 1.89 Å and 2 Ca at 2.44 to 2.51 Å, where O had 1 Ge at 1.74 Å and 3 Ca at 2.35 to 2.44 Å (of which 1 Ca is now 2.98 Å away), and lies 0.6 Å off the site, and one O atom has moved 1.4 Å towards the defect's site. At a charge of +3, with two unpaired electrons and 84% of the atoms' spin on one N and one O, it has 1 O at 1.26 Å and 1 Ca at 2.54 Å, where O had 1 Ge at 1.74 Å and 3 Ca at 2.35 to 2.44 Å (of which 2 Ca are now 2.64 to 3.41 Å away and 1 Ge is now 1.99 Å away), and lies 0.9 Å off the site, and one O atom has moved 1.2 Å towards the defect's site.", "At a charge of −1 the defect can capture a hole from the valence-band top, which frees 2.80 eV. The atoms then move, by 1.9 amu^½ Å in mass-weighted distance, and give 1.03 eV to phonons, so the emission peaks at 1.78 eV. Of that relaxation, 0.35 eV is the correction for the cell's size, mostly for the ions' polarisation beyond it. The motion and its forces are only those within the cell. By the forces that set off that motion, the phonons' mean energy is 58 meV. That makes the band 0.58 eV wide at half its height in the cold, and 0.64 eV at 300 K. The classical barrier to capture and the Huang–Rhys factor are too sensitive to the small forces that were left on the initial structure to be given. Any error in HSE06's gap passes into these energies. Stiff modes rule the phonons' mean energy, so a Huang–Rhys factor made from it would be a lower bound. The hole is taken from its band's edge, though by this method it first traps itself in this crystal, by 0.78 eV, which would lower the zero-phonon line by as much. In our tests in GaN, this method's emission peaks were 0.15 to 0.9 eV too low.", "The levels on the other sites are only for information, and are from r²SCAN's energies in the first supercell, counted from HSE06's valence-band top. On O3 it costs 0.04 eV more in mid-gap, and has (+3/+2) at 0.66 eV; (+2/0) at 1.90 eV; (0/−1) at 3.07 eV. On O1 it costs 0.12 eV more in mid-gap, and has (+3/0) at 1.47 eV; (0/−1) at 3.06 eV.", "N₂ and O₂ are taken as no richer than at 1000 K and 1 bar, and all else is at 0 K. With the Fermi level less than 0.24 eV above the valence-band top its energy is below zero, so it would form until it had pushed the Fermi level back.", "The size correction reaches 1.7 eV in the first supercell, so the energy at a charge of +3 is less sure. By this method, the last hole at a charge of +3 is bound hardly more deeply, if at all, than one that traps itself in the perfect crystal, which gains 0.78 eV with its self-interaction avoided. So it may belong or pass to the host, and that charge may not be stable. Each charge's spin was chosen at a k-point that splits degenerate levels, and in PBEsol unless another came close there, so a higher one may be the true one. Only the nearest neighbours are listed, so longer bonds may be left out. An element's sites are numbered in the order in which the structure lists them. HSE06 often makes so wide a gap too narrow, by a few tenths of an eV or, in the widest, by over 2 eV, so levels may lie further from one edge or both than is given, and one just inside the true gap may be missed. The edges' error also passes into the formation energies of charged states, and of those with a shallow or localised carrier.", "The remaining notes are on the crystal's structure and ground state.", "Learned potentials relaxed some other structures of this formula and put them higher, and DFT didn't calculate them, so one may still be lower."]}, "run_times": {"this_property": ["Our DFT code, r²SCAN single point, 7 runs: from 15 s (28 atoms, 24 k-points) to 1.9 min (112 atoms, 1 k-point, spin-polarised, charged cell) on 4 vCPUs, summing to 8.1 min.", "Our DFT code, HSE06 single point with band energies (28 atoms, 18 k-points, bands at 6 k-points): 3.6 min on 16 vCPUs (AMD EPYC).", "Our DFT code, r²SCAN single point with band energies (28 atoms, 64 k-points, bands at 4 k-points): 23 s on 16 vCPUs (AMD EPYC).", "Our DFT code, r²SCAN DFPT Γ-point phonons, permittivity and Born charges with their ground state (28 atoms, 24 k-points, further k-points of its own for the field's response): 71 s on 16 vCPUs (AMD EPYC).", "pydefect, finite-size charge corrections, 116 runs: 2 to 4 s each on 4 vCPUs (AMD EPYC), summing to 4.8 min.", "Its runs, timed or not, include those on the perfect crystal, and any on an element, but not those behind its hull of competing phases."]}}